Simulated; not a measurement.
{"formula": "Na2C6O4Br2·4H2O", "space_group": "P-1", "property": "band gap under pressure", "method": {"name": "r²SCAN+rVV10, from cells of slightly less and more volume with the shape and atoms relaxed, at 0 K", "program": "dft", "known_error": "In our tests of r²SCAN on nine mostly stiff crystals without moments, the gap's dE/d ln V was on average 1.0 eV from the measured one and its dE/dP 7 meV per GPa, though a soft crystal's error per GPa can be many times that."}, "notes": ["Its molecules, chains or layers are only weakly bound to one another, so the modulus, and any slope per GPa, is rough.", "The remaining notes are on the crystal's structure and ground state.", "The gap in r²SCAN+rVV10 is typically 20 to 30% too narrow, by our tests."], "caution": "Some of these results are doubtful; see the notes after them.", "values": {"gap_slope_with_pressure_meV_per_GPa": -31.2, "gap_slope_with_log_volume_eV": 0.75, "least_direct_gap_slope_with_log_volume_eV": 0.73, "hydrostatic_bulk_modulus_GPa": 24.0}, "structure": {"cell": {"a": 7.809, "b": 8.636, "c": 9.81, "alpha": 108.17, "beta": 111.77, "gamma": 93.84}, "sites": [["Na", "2i", 0.1468, 0.1491, 0.0014], ["Na", "2i", 0.3005, 0.0356, 0.6904], ["H", "2i", 0.0422, 0.8561, 0.3189], ["H", "2i", 0.0729, 0.0393, 0.342], ["H", "2i", 0.1769, 0.81, 0.905], ["H", "2i", 0.243, 0.8773, 0.0896], ["H", "2i", 0.3545, 0.8911, 0.3513], ["H", "2i", 0.3577, 0.0578, 0.3207], ["H", "2i", 0.4766, 0.289, 0.9861], ["H", "2i", 0.466, 0.8295, 0.9275], ["C", "2i", 0.2564, 0.518, 0.3601], ["C", "2i", 0.2488, 0.6587, 0.4747], ["C", "2i", 0.2667, 0.3627, 0.3753], ["C", "2i", 0.258, 0.3434, 0.524], ["C", "2i", 0.2539, 0.4859, 0.6399], ["C", "2i", 0.2557, 0.6434, 0.6292], ["O", "2i", 0.0193, 0.0649, 0.7242], ["O", "2i", 0.1446, 0.8729, 0.9897], ["O", "2i", 0.2378, 0.7984, 0.4634], ["O", "2i", 0.2789, 0.2364, 0.2771], ["O", "2i", 0.2537, 0.2012, 0.5295], ["O", "2i", 0.2594, 0.7746, 0.7331], ["O", "2i", 0.3945, 0.9497, 0.2946], ["O", "2i", 0.4365, 0.1768, 0.9782], ["Br", "2i", 0.2467, 0.5386, 0.1706], ["Br", "2i", 0.2425, 0.46, 0.8218]], "relaxed_in": "r²SCAN+rVV10", "starting_structure": "a measured one from the Crystallography Open Database"}, "ground_state": {"method": "r²SCAN+rVV10", "program": "dft", "energy_above_hull_meV_per_atom": 187, "band_gap_eV": 1.58, "magnetic_order": "none"}, "notes_on_the_results": {"notes": ["With 2% less and more volume (steps of 0.02 in ln V), and the shape and atoms relaxed, the pressure changes by +0.51 and −0.45 GPa, which is a bulk modulus of 24.0 GPa. Each 1% of volume changes a by 0.50%, b by 0.16% and c by 0.20%, and the angles too.", "The r²SCAN+rVV10 gap changes by −15 meV when squeezed and by +15 meV when stretched, so dE/d ln V is 0.75 eV and dE/dP is −31.2 meV per GPa.", "The least direct gap changes by −15 meV when squeezed and by +14 meV when stretched, so its dE/d ln V is 0.73 eV and its dE/dP is −30.4 meV per GPa.", "A slope of under 1 eV in the volume is within the method's error, so even its sign is unsure.", "The remaining notes are on the crystal's structure and ground state.", "Its volume ends 6% smaller than in the measured structure from which it began. The calculation leaves out thermal and zero-point expansion."]}, "run_times": {"this_property": ["r²SCAN+rVV10 relaxation in a fixed cell, 11 runs (52 atoms, 80 k-points): from 29 s (1 step) to 1.7 min (7 steps) on 16 vCPUs, summing to 14 min.", "r²SCAN+rVV10 single point with band energies, 3 runs (52 atoms, 3×3×3 k-mesh, bands at 65 k-points): 20 to 23 s each on 16 vCPUs (AMD EPYC), summing to 65 s.", "Together these used 4.0 vCPU-hours."]}}